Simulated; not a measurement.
{"formula": "HfRuAl3", "space_group": "Pm-3m", "property": "relaxed structure and formation energy", "method": {"name": "r²SCAN", "program": "dft", "known_error": "On alloys and other crystals with few anions or none in our tests, it missed measured formation enthalpies by 0.05 eV per atom and volumes by 1.5% on average. Its competing phases and elements may have used any of our builds. Put on one zero, their energies agreed within 0.13 meV per atom in nine of ten, but about one magnetic run in fifty ended in another state."}, "notes": ["A learned potential took the relaxation's first steps, and DFT finished it. No distortion of lower symmetry was looked for, except any that an order of spins or orbitals brings, so the crystal may be unstable against one.", "The values with spin–orbit coupling rest on a further run, with no atom moved. All the others leave it out.", "The hull is built from a list of measured and predicted phases of these elements, in the same method. Most of those were relaxed by a learned potential and then loosely by DFT, which in a few left the potential's cell as it was.", "In our tests the cohesive energies of 22 transition metals missed by 0.4 eV per atom on average, and a compound carries its elements' errors in proportion.", "The states at the Fermi level are averaged over about 0.1 eV.", "A label such as Al1 counts that element's sites, in the structure's order.", "The formation energy is relative to hcp Hf, hcp Ru and fcc Al.", "Our list of phases has no other structure of this formula, so none was compared."], "structure": {"cell": {"a": 6.224}, "sites": [["Hf", "3c", 0, 0.5, 0.5], ["Ru", "3d", 0.5, 0, 0], ["Al", "1b", 0.5, 0.5, 0.5], ["Al", "8g", 0.2135, 0.2135, 0.2135]], "relaxed_in": "r²SCAN", "before_relaxation": {"source": "a calculated one from the Alexandria database", "space_group": "Pm-3m", "cell": {"a": 6.258}, "sites": [["Hf", "3c", 0, 0.5, 0.5], ["Ru", "3d", 0.5, 0, 0], ["Al", "1b", 0.5, 0.5, 0.5], ["Al", "8g", 0.2137, 0.2137, 0.2137]]}}, "values": {"formation_energy_eV_per_atom": -0.573, "energy_above_hull_meV_per_atom": 98, "cohesive_energy_eV_per_atom": 5.26, "band_gap_eV": 0.0, "states_at_fermi_level_per_eV_per_atom": 0.38, "unenhanced_sommerfeld_coefficient_mJ_per_K2_per_mol_of_atoms": 0.89, "density_g_per_cm3": 7.45, "volume_Å3_per_atom": 16.08, "magnetic_order": "none", "formation_energy_with_spin_orbit_eV_per_atom": -0.572, "band_gap_with_spin_orbit_eV": 0.0, "states_at_fermi_level_with_spin_orbit_per_eV_per_atom": 0.38, "dimensions_of_bonding": 3, "is_polar": false, "nearest_neighbours_Å": {"Ru–Al": 2.59, "Al–Al": 2.66, "Hf–Al": 2.85}, "neighbours": {"Hf": "10 Al (8 at 2.85 and 2 at 3.11 Å) and 4 Ru at 3.11 Å", "Ru": "8 Al at 2.59 Å and 4 Hf at 3.11 Å [cuboctahedron]", "Al1": "8 Al at 3.09 Å and 6 Hf at 3.11 Å", "Al2": "3 Ru at 2.59 Å, 4 Al (3 at 2.66 and 1 at 3.09 Å) and 3 Hf at 2.85 Å"}, "lowest_mixture_of_other_formulas": [{"formula": "RuAl2", "space_group": "Fddd", "share_of_atoms": 0.4, "formation_energy_eV_per_atom": -0.769, "structure_is_from": "the Materials Project"}, {"formula": "Hf2RuAl3", "space_group": "P6_3/mmc", "share_of_atoms": 0.4, "formation_energy_eV_per_atom": -0.653, "structure_is_from": "Alexandria"}, {"formula": "HfAl2", "space_group": "P6_3/mmc", "share_of_atoms": 0.2, "formation_energy_eV_per_atom": -0.512, "structure_is_from": "the Materials Project"}], "energy_above_that_mixture_meV_per_atom": 98}, "notes_on_the_results": {"notes": ["No lower state came from starting with parallel or opposed spins."]}, "run_times": {"relaxation_and_ground_state": ["The learned potential PET-MAD, first guess at the structure, which DFT may not use (15 atoms): 11 s on 4 vCPUs (AMD EPYC).", "r²SCAN single point, 7 runs (15 atoms): from 11 s (128 k-points, light settings) to 48 s (128 k-points, spin-polarised, light settings) on 4 vCPUs (Intel Xeon), summing to 3.0 min.", "r²SCAN single point, 2 runs (30 atoms, spin-polarised, light settings): 8 s (4×4×4 k-mesh) and 38 s (64 k-points) on 16 vCPUs.", "r²SCAN relaxation (15 atoms, 256 k-points, 5 steps): 7 s on 16 vCPUs (AMD EPYC).", "r²SCAN single point with band energies (15 atoms, 256 k-points, bands at 44 k-points): 33 s on 4 vCPUs (Intel Xeon).", "r²SCAN single point with density of states (15 atoms, 5×5×5 k-mesh, 10×10×10 k-mesh for the density of states): 27 s on 4 vCPUs (Intel Xeon).", "r²SCAN+SOC single point with density of states (15 atoms, 5×5×5 k-mesh, 10×10×10 k-mesh for the density of states): 24 s on 16 vCPUs (Intel Xeon).", "Together these used 37 vCPU-minutes."]}}